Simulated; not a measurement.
{"material": "amorphous B₄₁Si₃₂P₂₇ oxide", "family": "silicate glasses and oxynitrides", "design": {"base": "B", "second": "Si", "second_percent": 32, "third": "P", "third_percent": 27, "fourth": null, "fourth_percent": 0, "nitrogen": 0}, "nominal_atomic_percent": {"B": 13.99, "O": 65.87, "P": 9.22, "Si": 10.92}, "method": "One cell of this glass, which learned potentials quenched from the melt and DFT then relaxed. One cell's values scatter about the glass's. Springs kept the hot anions from pairing. So fast a quench leaves more disorder than a real glass has, and the composition may really crystallise or unmix. VASP then calculated the cells in r²SCAN+rVV10 at one k-point, without spin. A cell counts as relaxed if no force is over 0.15 eV/Å. A learned potential proposes how the ions follow a strain or a field, and directions in which it slides are pinned. That can leave one cell's modulus a fifth too high. The moduli are Voigt's averages, an upper bound. Neighbours are counted within 1.32 times the cation's usual distance to its three nearest anions, and their means are over the cations. The mean bond length averages each kind of bond's median. The formation energy is from the elements' crystals and molecules, whose runs had their own cutoff and k-meshes, with no correction. The electrons' responses are plain r²SCAN's. The spectrum is of independent electrons on a finer mesh, with the empty bands raised by HSE06's shift. Tauc's line is fitted where α is 30,000 to 200,000 per cm, and no gap is given where it ends well below the cells' lowest transitions. The index is at 633 nm, from ε∞ in a finite field, with that spectrum's dispersion.", "check_against_measurements": {"summary": "Against measurements on dense films and bulk glasses of oxides and oxynitrides, this method's mean error, and its root-mean-square error in a change, were: density 1% low and 5% (45 cases); Young's modulus 18% low and 21% (29 cases); index 1% high and 3% (34 cases); dielectric constant κ 3% low and 37% (76 cases); Tauc gap 13% low and 23% (31 cases, and 1 with no value). Over amorphous materials of all sorts, they were 1% high and 2% for 50 bond lengths, and 1% high and 13% for 53 coordination numbers. No formation energy or thermal conductivity was compared.", "properties": {"density": {"bar": "met", "least_change_taken_as_resolved": "12%"}, "Young's modulus": {"bar": "missed, with an error in a change of 21% (23% among films), against a bar of 11% and 64% for predicting no change", "least_change_taken_as_resolved": "26%"}, "refractive index": {"bar": "missed, with an error in a change of 4.1% among films, against a bar of 3.5% and 19% for predicting no change", "least_change_taken_as_resolved": "7%"}, "dielectric constant κ": {"bar": "missed, with an error in a change of 37% (45% among films), against a bar of 15% and 90% for predicting no change", "least_change_taken_as_resolved": "57%"}, "Tauc gap": {"bar": "missed, with an error in a change of 23%, against a bar of 9% and 39% for predicting no change", "least_change_taken_as_resolved": "26%"}, "mean bond length": {"bar": "missed, with an error in a change of 2.7% among films, against a bar of 2% and 22% for predicting no change", "least_change_taken_as_resolved": "4%"}, "mean coordination number": {"bar": "missed, with an error in a change of 13% (15% among films), against a bar of 10% and 69% for predicting no change", "least_change_taken_as_resolved": "17%"}}}, "atoms_in_the_cell": {"B": 15, "O": 67, "P": 9, "Si": 11}, "density_g_per_cm3": 2.152, "youngs_modulus_gpa": 43.806, "mean_coordination": 3.629, "mean_bond_length_angstrom": 1.509, "formation_energy_ev_per_atom": -2.579, "static_dielectric_constant": 3.883, "refractive_index": 1.476, "tauc_gap_ev": 7.628, "bulk_modulus_gpa": 31.403, "shear_modulus_gpa": 17.28, "electronic_dielectric_constant": 2.154, "hse06_gap_between_levels_at_gamma_ev": 6.613, "failures": [], "structure_from_the_learned_potential": {"cubic_cell_side_angstrom": 11.105, "positions_angstrom": {"B": [[8.143, 5.201, 6.699], [2.135, 2.035, 5.37], [4.558, 3.64, 2.488], [6.032, 3.913, 6.528], [1.102, 9.643, 6.872], [5.388, 1.596, 5.731], [10.94, 3.878, 8.726], [8.226, 4.932, 9.138], [7.277, 6.972, 10.249], [4.127, 1.746, 3.919], [8.206, 0.862, 0.831], [10.552, 5.207, 4.389], [4.989, 5.876, 10.54], [2.691, 1.943, 7.881], [9.288, 7.082, 5.349]], "O": [[8.194, 4.012, 10.145], [2.147, 8.861, 6.355], [9.011, 9.194, 2.487], [3.318, 6.655, 6.171], [9.557, 2.242, 6.139], [8.559, 4.582, 7.878], [6.091, 6.645, 10.785], [4.782, 2.374, 2.903], [2.417, 5.147, 9.088], [10.958, 5.238, 8.912], [7.987, 6.263, 9.377], [3.039, 3.243, 10.804], [6.285, 10.151, 10.25], [10.154, 0.508, 8.496], [5.755, 0.901, 6.918], [10.754, 6.447, 1.315], [0.53, 0.056, 10.628], [6.959, 6.533, 3.347], [9.267, 8.445, 5.391], [4.833, 0.875, 4.731], [10.591, 3.074, 9.74], [0.143, 10.059, 6.013], [1.342, 6.981, 7.631], [5.495, 1.359, 9.382], [6.347, 3.157, 7.861], [5.565, 4.579, 2.522], [4.558, 6.916, 2.534], [3.509, 2.976, 8.254], [7.833, 8.209, 10.643], [3.608, 7.948, 8.353], [11.086, 4.64, 3.276], [9.542, 10.919, 4.25], [1.064, 7.138, 10.268], [8.543, 10.559, 0.109], [10.762, 11.08, 2.127], [7.163, 4.585, 6.006], [4.159, 8.827, 0.818], [6.849, 1.229, 0.568], [9.785, 4.035, 1.072], [1.732, 2.061, 1.506], [2.827, 2.043, 4.202], [4.404, 0.332, 0.501], [8.668, 10.658, 6.62], [1.075, 9.92, 8.192], [2.677, 1.615, 6.544], [5.525, 2.923, 5.621], [2.816, 10.148, 10.048], [0.328, 3.327, 7.542], [1.256, 4.498, 0.912], [4.821, 5.654, 4.566], [10.56, 4.51, 5.584], [9.111, 1.72, 0.219], [4.978, 4.908, 6.873], [8.304, 9.815, 8.83], [0.839, 2.481, 5.275], [3.859, 6.234, 0.099], [2.04, 1.217, 8.804], [4.946, 4.764, 9.744], [5.802, 7.319, 6.307], [0.127, 8.938, 0.742], [2.097, 7.371, 1.593], [7.745, 1.118, 8.405], [2.152, 10.409, 1.491], [3.347, 4.053, 1.999], [10.057, 6.464, 4.383], [8.389, 0.591, 2.231], [8.69, 6.387, 6.34]], "P": [[9.365, 10.588, 2.718], [4.878, 6.228, 6.056], [2.714, 7.675, 7.235], [5.62, 5.999, 3.231], [2.285, 3.33, 1.069], [7.763, 9.681, 10.305], [6.319, 1.685, 8.12], [10.768, 3.05, 6.135], [8.868, 0.02, 8.063]], "Si": [[1.534, 10.904, 9.388], [5.757, 0.525, 10.803], [10.959, 4.902, 1.69], [9.711, 9.957, 5.53], [9.405, 3.189, 10.858], [3.366, 10.188, 0.456], [1.175, 6.148, 9.03], [0.729, 7.473, 0.714], [3.501, 4.049, 9.46], [0.603, 10.46, 0.983], [3.67, 7.353, 1.257]]}}, "structure_relaxed_by_dft": {"cubic_cell_side_angstrom": 11.203, "positions_angstrom": {"B": [[8.174, 5.24, 6.77], [2.139, 2.1, 5.443], [4.559, 3.715, 2.565], [6.045, 3.952, 6.587], [1.091, 9.703, 6.982], [5.387, 1.633, 5.796], [11.038, 3.867, 8.804], [8.315, 4.9, 9.23], [7.348, 7.048, 10.247], [4.128, 1.805, 3.98], [8.324, 0.816, 0.838], [10.64, 5.255, 4.433], [5.02, 5.986, 10.562], [2.714, 1.978, 7.972], [9.374, 7.126, 5.426]], "O": [[8.292, 3.924, 10.188], [2.166, 8.918, 6.515], [9.189, 9.208, 2.47], [3.349, 6.74, 6.312], [9.617, 2.333, 6.149], [8.601, 4.615, 7.943], [6.094, 6.827, 10.673], [4.792, 2.443, 2.968], [2.421, 5.156, 9.178], [11.059, 5.232, 8.983], [8.128, 6.22, 9.566], [3.069, 3.318, 10.945], [6.394, 10.257, 10.273], [10.233, 0.58, 8.522], [5.748, 0.947, 6.994], [10.873, 6.504, 1.342], [0.533, 0.061, 10.712], [6.956, 6.638, 3.401], [9.343, 8.493, 5.493], [4.816, 0.92, 4.798], [10.711, 3.067, 9.832], [0.145, 10.077, 6.086], [1.352, 7.016, 7.746], [5.618, 1.392, 9.471], [6.376, 3.194, 7.924], [5.549, 4.672, 2.66], [4.575, 7.003, 2.551], [3.555, 2.973, 8.409], [7.928, 8.302, 10.561], [3.588, 7.984, 8.521], [11.109, 4.68, 3.289], [9.674, 10.92, 4.251], [1.059, 7.128, 10.374], [8.658, 10.611, 0.061], [10.896, 11.118, 2.129], [7.169, 4.65, 6.085], [4.166, 8.906, 0.786], [6.961, 1.168, 0.567], [9.891, 4.08, 1.022], [1.794, 2.1, 1.539], [2.834, 2.131, 4.273], [4.489, 0.3, 0.442], [8.795, 10.786, 6.632], [1.033, 10.023, 8.29], [2.705, 1.732, 6.62], [5.546, 2.959, 5.683], [2.829, 10.266, 10.108], [0.29, 3.325, 7.599], [1.258, 4.525, 0.961], [4.814, 5.843, 4.647], [10.723, 4.559, 5.632], [9.228, 1.705, 0.266], [4.963, 4.935, 6.915], [8.414, 9.978, 8.849], [0.819, 2.478, 5.352], [3.93, 6.302, 0.111], [2.03, 1.221, 8.849], [4.964, 4.835, 9.815], [5.844, 7.342, 6.501], [0.196, 9.005, 0.698], [2.127, 7.419, 1.583], [7.806, 1.146, 8.371], [2.197, 10.529, 1.449], [3.364, 4.121, 2.03], [10.152, 6.519, 4.459], [8.513, 0.487, 2.229], [8.75, 6.405, 6.383]], "P": [[9.511, 10.605, 2.716], [4.897, 6.294, 6.173], [2.717, 7.727, 7.384], [5.615, 6.11, 3.303], [2.312, 3.384, 1.107], [7.871, 9.788, 10.314], [6.372, 1.722, 8.172], [10.855, 3.093, 6.179], [8.963, 0.079, 8.069]], "Si": [[1.532, 11.02, 9.463], [5.856, 0.515, 10.87], [11.038, 4.946, 1.698], [9.818, 10.005, 5.571], [9.517, 3.161, 10.947], [3.409, 10.286, 0.41], [1.171, 6.149, 9.128], [0.75, 7.518, 0.715], [3.529, 4.085, 9.576], [0.641, 10.537, 0.958], [3.703, 7.43, 1.252]]}}, "run_times": ["melt and quench on the learned potential PET-MAD-S 1.6 (with VASP's single points, to correct its pressure), 6 runs (97 to 103 atoms): 6,038 to 16,814 s each on 4 vCPUs (AMD EPYC).", "r²SCAN+rVV10 relaxation in VASP, 6 runs (97 to 103 atoms): 544 to 1,540 s each on 16 vCPUs (AMD EPYC, Intel Xeon).", "r²SCAN response to a field in VASP, 4 runs (97 to 103 atoms): 920 to 2,825 s each on 16 vCPUs (AMD EPYC, Intel Xeon).", "r²SCAN+rVV10 force constants in VASP, 4 runs (97 to 103 atoms): 469 to 687 s each on 16 vCPUs (AMD EPYC, Intel Xeon).", "r²SCAN+rVV10 elastic constants in VASP, 6 runs (97 to 103 atoms): 651 to 931 s each on 16 vCPUs (AMD EPYC, Intel Xeon).", "HSE06 levels in VASP, 4 runs (97 to 103 atoms): 109 to 173 s each on 16 vCPUs (AMD EPYC, Intel Xeon).", "r²SCAN optical spectrum in VASP, 4 runs (97 to 103 atoms): 466 to 997 s each on 16 vCPUs (AMD EPYC, Intel Xeon).", "r²SCAN response to a field in VASP (again, by damped steps, as the Born charges had missed their sum rule), 2 runs (102 to 103 atoms): 1,973 to 2,291 s each on 16 vCPUs (AMD EPYC)."]}